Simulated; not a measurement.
{"formula": "Ni7Pt5", "space_group": "P2", "property": "orbital make-up of the electronic states", "method": {"name": "r²SCAN, with Löwdin's projections of the states", "program": "our DFT code", "known_error": "In our tests on 61 crystals, our DFT code and VASP agreed within 0.05 eV on a centre and 1 point on a share nine times in ten, but another choice of orbitals often changes a share by 10 to 60% of itself, and typically moves a centre by 0.1 eV, or by 0.3 for an early metal's d and 0.7 for a metal's p."}, "notes": ["Our DFT code projects the states on free atoms' orbitals, made orthogonal by Löwdin's method, and our own script averages over energy, so counts and shares are approximate.", "A shell's centre is the mean energy of the middle 80% of its filled states, over all its element's atoms, and its marks are the means around their 10% and 90% points. Its count includes its share of the bonds, so a formally empty shell has one too.", "Energies are from the Fermi level, and states are counted down to −12 eV. A shell may have gaps between its marks, so its centre is a mean and needn't be a level. Weight in a distant band can pull a mark far out, and the centre too.", "Densities of states are of both spins, and are converged to about 5%, except beside narrow peaks and in dips. Those at the Fermi level are averaged over about 0.1 eV, so beside a steep edge they take in its tail.", "The rest of the states lies in shells that aren't named, such as most elements' outer s, or in no orbital, as between the atoms. Most metals' empty p shells aren't projected on, so their neighbours' counts and shares take in part of that weight.", "These states are calculated without spin–orbit coupling, which would split Pt 5d.", "The remaining notes are on the crystal's structure and ground state.", "r²SCAN can give a metal moments that are too large, or that the real one lacks, and can choose the wrong order."], "values": {"filled_shells": {"Ni 3d": {"electrons_per_atom": 8.7, "centre_eV": -2.18, "lower_mark_eV": -4.4, "upper_mark_eV": -0.7}, "Pt 5d": {"electrons_per_atom": 9.0, "centre_eV": -3.85, "lower_mark_eV": -6.2, "upper_mark_eV": -1.0}}, "states_at_the_fermi_level_per_eV_per_atom": 0.78, "mean_states_per_eV_per_atom_in_ranges_from_the_fermi_level": {"−1.5 to 0 eV": 1.57, "−0.3 to 0 eV": 0.87, "0 to 0.3 eV": 0.77, "0 to 1.5 eV": 0.65}, "shares_at_the_fermi_level_percent": {"Ni 3d": 64, "Pt 5d": 27, "the rest": 9}, "states_at_the_fermi_level_per_eV_per_atom_of_its_element": {"Ni 3d": 0.86, "Pt 5d": 0.51}}, "structure": {"cell": {"a": 4.533, "b": 7.908, "c": 4.588, "beta": 110.17}, "sites": [["Ni", "1a", 0, 0, 0], ["Ni", "1a", 0, 0.3265, 0], ["Ni", "1a", 0, 0.6677, 0], ["Ni", "1b", 0, 0.4968, 0.5], ["Ni", "1b", 0, 0.8305, 0.5], ["Ni", "1c", 0.5, 0.1642, 0], ["Ni", "1d", 0.5, 0.9969, 0.5], ["Pt", "1b", 0, 0.1523, 0.5], ["Pt", "1c", 0.5, 0.4954, 0], ["Pt", "1c", 0.5, 0.8461, 0], ["Pt", "1d", 0.5, 0.3241, 0.5], ["Pt", "1d", 0.5, 0.6712, 0.5]], "relaxed_in": "r²SCAN", "starting_structure": "a calculated one from the Alexandria database"}, "ground_state": {"method": "r²SCAN", "program": "our DFT code", "energy_above_hull_meV_per_atom": 23, "magnetic_order": "ferromagnetic"}, "notes_on_the_results": {"notes": ["Within 1.5 eV of the Fermi level the density of states, per eV and atom and averaged over about 0.1 eV, is highest (2.32) at −1.40 eV. Within 1.5 eV of the Fermi level it is lowest (0.31) at the upper end of that range."]}, "run_times": {"this_property": ["Our DFT code, r²SCAN single point with density of states (12 atoms, 320 k-points, 2,160-point k-mesh for the density of states, spin-polarised): 5.8 min on 16 vCPUs (AMD EPYC)."]}}